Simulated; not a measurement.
{"formula": "Ba6As2SeS", "space_group": "P2_1/c", "property": "relaxed structure and formation energy", "method": {"name": "r²SCAN+rVV10", "program": "dft"}, "notes": ["A learned potential took the relaxation's first steps, and DFT finished it. No distortion of lower symmetry was looked for, except any that an order of spins or orbitals brings, so the crystal may be unstable against one.", "The hull is built from a list of measured and predicted phases of these elements, in the same method. Most of those were relaxed by a learned potential and then loosely by DFT, which in a few left the potential's cell as it was.", "A label such as Ba1 counts that element's sites, in the structure's order.", "The formation energy is relative to bcc Ba, grey As, trigonal Se and orthorhombic S₈.", "Our list of phases has no other structure of this formula, so none was compared.", "Its gap is called direct or indirect in the zone of the magnetic cell, which is twice as large as the crystal's primitive cell and folds its bands.", "r²SCAN+rVV10 can choose the wrong magnetic order, or give one to a crystal that really has none."], "caution": "Some of these results are doubtful; see the notes after them.", "structure": {"cell": {"a": 7.647, "b": 8.791, "c": 13.792, "beta": 122.96}, "sites": [["Ba", "4e", 0.0996, 0.0493, 0.2543], ["Ba", "4e", 0.2563, 0.6832, 0.0816], ["Ba", "4e", 0.4136, 0.1892, 0.0792], ["As", "4e", 0.3135, 0.113, 0.7523], ["Se", "2a", 0, 0, 0], ["S", "2d", 0.5, 0, 0.5]], "relaxed_in": "r²SCAN+rVV10", "before_relaxation": {"source": "a calculated one from the Alexandria database", "space_group": "P2_1/c", "cell": {"a": 7.753, "b": 8.811, "c": 14.095, "beta": 122.75}, "sites": [["Ba", "4e", 0.0979, 0.0479, 0.2541], ["Ba", "4e", 0.262, 0.6843, 0.0826], ["Ba", "4e", 0.4111, 0.1907, 0.081], ["As", "4e", 0.3112, 0.1112, 0.7519], ["Se", "2a", 0, 0, 0], ["S", "2d", 0.5, 0, 0.5]]}}, "values": {"formation_energy_eV_per_atom": -1.572, "energy_above_hull_meV_per_atom": 90, "cohesive_energy_eV_per_atom": 4.1, "band_gap_eV": 0.21, "gap_is_direct": false, "least_direct_gap_eV": 0.25, "density_g_per_cm3": 4.63, "volume_Å3_per_atom": 38.9, "magnetic_order": "antiferromagnetic", "kind_of_order_is_decided_in_this_method": true, "net_moment_μB_per_formula_unit": 0.0, "dimensions_of_bonding": 3, "is_polar": false, "nearest_neighbours_Å": {"Ba–S": 3.1, "Ba–Se": 3.19, "Ba–As": 3.33}, "neighbours": {"Ba1": "1 S at 3.12 Å, 1 Se at 3.19 Å and 2 As at 3.40 and 3.42 Å [BaSSeAs₂, with angles of 86 to 144°]", "Ba2": "1 S at 3.10 Å, 1 Se at 3.23 Å and 2 As at 3.33 and 3.37 Å [BaSSeAs₂, with angles of 88 to 137°]", "Ba3": "1 S at 3.14 Å, 1 Se at 3.19 Å, 3 As (1 at 3.36, 1 at 3.40 and 1 at 4.20 Å) and 1 Ba at 3.93 Å", "As": "7 Ba (6 at 3.33 to 3.42 and 1 at 4.20 Å)", "Se": "6 Ba (4 at 3.19 and 2 at 3.23 Å)", "S": "6 Ba (2 at 3.10, 2 at 3.12 and 2 at 3.14 Å)"}, "lowest_mixture_of_other_formulas": [{"formula": "Ba4As2S", "space_group": "I-42d", "share_of_atoms": 0.7, "formation_energy_eV_per_atom": -1.691, "structure_is_by_analogy": true}, {"formula": "BaSe", "space_group": "Fm-3m", "share_of_atoms": 0.2, "formation_energy_eV_per_atom": -2.395, "structure_is_from": "the Materials Project"}, {"formula": "Ba", "share_of_atoms": 0.1}], "energy_above_that_mixture_meV_per_atom": 90}, "notes_on_the_results": {"notes": ["Through its 2 As, 1 Se and 1 S, Ba1 shares edges with 4 Ba, and corners with 14 Ba (Ba–S/Se/As–Ba 84 to 180°). Through its 2 As, 1 Se and 1 S, Ba2 shares edges with 5 Ba, and corners with 12 Ba (Ba–Se/S/As–Ba 84 to 180°). Through its 3 As, 1 Se and 1 S, Ba3 shares edges with 8 Ba, and corners with 12 Ba (Ba–S/Se/As–Ba 85 to 180°).", "In r²SCAN+rVV10, a gap as narrow as this crystal's is often half the real one, or less."], "on_the_method": {"known_error": "On compounds with a large volume per atom in our tests, it missed measured formation enthalpies by 0.06 eV per atom and volumes by 1.7% on average. Its competing phases and elements may have used any of our builds. Put on one zero, their energies agreed within 0.13 meV per atom in nine of ten, but about one magnetic run in fifty ended in another state."}}, "run_times": {"relaxation_and_ground_state": ["The learned potential PET-MAD, first guess at the structure, which DFT may not use (20 atoms): 14 s on 4 vCPUs (AMD EPYC).", "r²SCAN+rVV10 single point, 10 runs: from 13 s (20 atoms, 12 k-points, spin-polarised) to 2.0 min (20 atoms, 60 k-points, spin-polarised, light settings) on 16 vCPUs, summing to 6.2 min.", "r²SCAN+rVV10 relaxation, 6 runs: from 24 s (20 atoms, 60 k-points, 6 steps) to 2.9 min (40 atoms, 72 k-points, spin-polarised, 6 steps) on 16 vCPUs, summing to 7.0 min.", "r²SCAN+rVV10 single point with band energies, 3 runs (40 atoms, 72 k-points, spin-polarised): from 1.7 min (bands at 22 k-points) to 3.0 min (bands at 59 k-points) on 16 vCPUs (Intel Xeon), summing to 6.4 min.", "Together these used 5.2 vCPU-hours."]}}